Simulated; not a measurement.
{"formula": "BaGe7P12", "space_group": "R-3", "property": "electric field gradients and quadrupole couplings", "method": {"name": "r²SCAN", "program": "dft", "known_error": "In our tests on 74 crystals, 83 quadrupole couplings of various elements lay typically 10% from the measured ones, and within 25% four times in five, though small ones can be far off."}, "notes": ["The gradients are for atoms at rest. Vzz is the tensor's principal value of largest size. A coupling is the size of eQVzz/h, for the isotope's tabulated quadrupole moment Q (Stone, IAEA, INDC(NDS)-0833, 2021). A site's number counts its element's sites in the structure's order.", "The remaining notes are on the crystal's structure and ground state.", "The gap in r²SCAN is typically 20 to 30% too narrow, by our tests."], "caution": "Some of these results are doubtful; see the notes after them.", "structure": {"cell": {"a": 12.728, "c": 9.342}, "sites": [["Ba", "3a", 0, 0, 0], ["Ge", "3b", 0, 0, 0.5], ["Ge", "18f", 0.0296, 0.4284, 0.0463], ["P", "18f", 0.0047, 0.5701, 0.7061], ["P", "18f", 0.067, 0.8945, 0.6816]], "relaxed_in": "r²SCAN", "starting_structure": "a calculated one from the Open Quantum Materials Database"}, "values": {"sites": {"Ba": {"Vzz_1e21_V_per_m2": -4.03, "asymmetry": 0.0, "Vzz_axis": "along c", "isotope": "137Ba", "quadrupole_coupling_size_MHz": 23.0, "highest_NQR_line_MHz": 11.5}, "Ge1": {"Vzz_1e21_V_per_m2": 2.36, "asymmetry": 0.0, "isotope": "73Ge", "quadrupole_coupling_size_MHz": 11.2, "highest_NQR_line_MHz": 1.87}, "Ge2": {"Vzz_1e21_V_per_m2": -2.6, "asymmetry": 0.78, "isotope": "73Ge", "quadrupole_coupling_size_MHz": 12.3, "highest_NQR_line_MHz": 1.95}, "P1": {"Vzz_1e21_V_per_m2": -6.21, "asymmetry": 0.21}, "P2": {"Vzz_1e21_V_per_m2": -7.22, "asymmetry": 0.84}}}, "ground_state": {"method": "r²SCAN", "program": "dft", "energy_above_hull_meV_per_atom": 0, "magnetic_order": "none"}, "notes_on_the_results": {"notes": ["Where the asymmetry is near 1, Vzz's sign and axis say little."]}, "run_times": {"this_property": ["r²SCAN single point with electric field gradients (20 atoms, 100 k-points): 9 s on 16 vCPUs (Intel Xeon)."]}}